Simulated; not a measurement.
{"formula": "MnPd7Sb2As2", "space_group": "I4/mmm", "property": "Bader charges", "method": {"name": "r²SCAN, with Bader's analysis of the density", "program": "our DFT code", "known_error": "In our tests on over 100 crystals, our DFT code's and VASP's mean charges of an element differed by 0.01 e in the median, and by about 0.3 e at most, in perchlorates, where our DFT code's match a calculation with all the electrons."}, "notes": ["Sites are numbered by element in the order of the structure's list, and are given only where an element's atoms differ by 0.05 e or more.", "A Bader charge is not an oxidation state: in a salt it's usually smaller, and in an alloy it also counts how the atoms share the space.", "Our own script averages the atoms' charges, and gives any maximum of the density on a bond between two like atoms of a non-metal or metalloid to those atoms.", "Electrons between the atoms, as in an electride, count as an atom's unless the density has a maximum there.", "The values leave out spin–orbit coupling.", "The remaining notes are on the crystal's structure and ground state.", "r²SCAN can give a metal moments that are too large, or that the real one lacks, and can choose the wrong order."], "values": {"mean_charges_e": {"Mn": 0.96, "Pd": -0.3, "Sb": 0.41, "As": 0.17}, "charges_of_unlike_sites_e": {"Pd1": -0.42, "Pd2": -0.4, "Pd3": -0.23}, "mean_basin_volumes_Å3": {"Mn": 11.0, "Pd": 18.0, "Sb": 24.5, "As": 20.6}}, "structure": {"cell": {"a": 3.882, "c": 30.097}, "sites": [["Mn", "2a", 0, 0, 0], ["Pd", "2b", 0, 0, 0.5], ["Pd", "4e", 0, 0, 0.3022], ["Pd", "8g", 0, 0.5, 0.0666], ["Sb", "4e", 0, 0, 0.2131], ["As", "4e", 0, 0, 0.3842]], "relaxed_in": "r²SCAN", "starting_structure": "a calculated one from the Alexandria database"}, "ground_state": {"method": "r²SCAN", "program": "our DFT code", "energy_above_hull_meV_per_atom": 79, "magnetic_order": "ferromagnetic"}, "run_times": {"this_property": ["Our DFT code, r²SCAN single point with Bader charges (12 atoms, 400 k-points, spin-polarised): 59 s on 16 vCPUs (Intel Xeon)."]}}